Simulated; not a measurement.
{"series": "Y through sheets with no defect", "what_changes": "the sheet", "about": "These values are gathered from the members' own records, and the series may have further members that aren't given here. A pair of members is compared in the methods that have both. The methods disagree on it if two put it in opposite orders, each by more than any stated margin, and it's otherwise too close to tell if one is within that margin. Signs are counted likewise. A percentage is null where the mean size is within the margin. Agreement between methods doesn't show that they're right.", "quantities": [{"quantity": "the barrier for one neutral atom to pass through, from where it lands on the upper face (0 where it falls into the opening; a low one can hide a deep trap, as it leaves out the energy to get away), in eV", "methods_and_checks": ["Plane-wave PAW DFT in our DFT code, on a neutral, free-standing sheet. r²SCAN+rVV10 (in TaS₂ and NbS₂, rev-vdW-DF2) relaxed the minima and paths, which the learned potential PET-MAD-S 1.6 proposed, and the other functionals are single points at its structures. The barriers are unchecked, as we found no measured one for a metal's passage through a known opening. Against related measurements, mostly on supported sheets or bulk crystals, r²SCAN+rVV10 missed two of our marks. Taking a top under the free atom's energy plus 0.3 eV as passable, it gave 4 of 5 reported outcomes (3 of them inferred with DFT's help), but not the only one that was blocked, Au at bilayer silica. For K on graphene it gave a binding 46% (0.46 eV) stronger, and a height just over 7% lower, than those on graphite, against marks of 25% and 7%. It met our marks on 6 bond lengths in graphene's holes (1.2% off on average; 4 are EXAFS fits of N-doped carbon powders) and on adatoms' sites and magnetism (5 of 6 right, but not Co's site). The search can miss a lower path or minimum. A second one, with other random starts and twice the effort, moved 5 of 58 random cases' barriers by over 0.1 eV: one down by 0.4 eV (53%), and four up by 8 to 14%. Another learned potential led DFT to a barrier over 0.1 eV lower in 2 of 27 (by 4 to 5%), and to such a deeper minimum in 1 of 28 (by 7% of its binding). Cells about twice as large moved 10 barriers by 0.05 eV on average (1.5% of their mean, but 45% of the smallest), and their binding energies by up to 7%, though the cases that depend most on the k-mesh weren't among them. In 4 cases VASP, on the same structures, differed by up to 0.02 eV in the barrier (at most 8%) and up to 0.13 eV in the binding energy (29% of that one)."], "members": [{"member": "graphene", "note": "In r²SCAN+rVV10 the cell's moment is 3 μB at the upper landing and 1 at the top, so the barrier assumes that the spin changes freely on the way.", "r²SCAN+rVV10": 8.83, "HSE06+rVV10": 9.26, "rev-vdW-DF2": 8.45, "RPBE": 7.92}, {"member": "hexagonal bilayer SiO₂", "note": "A trap lies on the path, out of which the atom has to climb about 2.2 eV in r²SCAN+rVV10, more than the barrier from above. The highest band stopped early, with forces of up to 0.17 eV/Å, though its top had settled.", "r²SCAN+rVV10": 1.34, "HSE06+rVV10": 1.29, "rev-vdW-DF2": 1.43, "RPBE": 1.15}, {"member": "monolayer 1H-MoSe₂", "note": "In r²SCAN+rVV10 the cell's moment is 3 μB at the upper landing and 1 at the top, so the barrier assumes that the spin changes freely on the way.", "r²SCAN+rVV10": 1.8, "HSE06+rVV10": 1.16, "rev-vdW-DF2": 1.87, "RPBE": 2.12}, {"member": "monolayer 1H-MoS₂", "r²SCAN+rVV10": 4.38, "HSE06+rVV10": 3.59, "rev-vdW-DF2": 4.42, "RPBE": 4.74}, {"member": "monolayer 1H-MoTe₂", "note": "A trap lies on the path, out of which the atom has to climb about 2.2 eV in r²SCAN+rVV10, more than the barrier from above. In r²SCAN+rVV10 the cell's moment is 3 μB at the upper landing and 1 at the top, so the barrier assumes that the spin changes freely on the way.", "r²SCAN+rVV10": 0.87, "HSE06+rVV10": 0.24, "rev-vdW-DF2": 1.07, "RPBE": 1.19}, {"member": "monolayer 1H-NbS₂", "rev-vdW-DF2": 4.56, "r²SCAN+rVV10": 4.87, "RPBE": 4.43}, {"member": "monolayer 1H-TaS₂", "rev-vdW-DF2": 3.97, "r²SCAN+rVV10": 4.09, "RPBE": 3.95}, {"member": "monolayer 1H-WS₂", "note": "In r²SCAN+rVV10 the cell's moment is 3 μB at the upper landing and 1 at the top, so the barrier assumes that the spin changes freely on the way.", "r²SCAN+rVV10": 5.4, "HSE06+rVV10": 4.9, "rev-vdW-DF2": 5.47, "RPBE": 5.95}, {"member": "monolayer 1T-HfSe₂", "note": "In r²SCAN+rVV10 the cell's moment is 3 μB at the upper landing and 1 at the top, so the barrier assumes that the spin changes freely on the way. The finer k-mesh moved r²SCAN+rVV10's binding energy from 4.84 to 4.18 eV, so it probably depends on the cell's size too. On that mesh the guest leaves a band partly filled, which at this coverage costs an energy that a lone atom wouldn't pay. The finer k-mesh moved r²SCAN+rVV10's barrier from 2.59 to 2.87 eV, so it probably depends on the cell's size too. On that mesh the guest leaves a band partly filled, which at this coverage costs an energy that a lone atom wouldn't pay.", "r²SCAN+rVV10": 2.87, "HSE06+rVV10": 2.74, "rev-vdW-DF2": 2.43, "RPBE": 2.44}, {"member": "monolayer 1T-PtSe₂", "note": "A trap lies on the path, out of which the atom has to climb about 2.1 eV in r²SCAN+rVV10, more than the barrier from above. The finer k-mesh moved r²SCAN+rVV10's barrier from 0.68 to 0.85 eV, so it probably depends on the cell's size too.", "r²SCAN+rVV10": 0.85, "HSE06+rVV10": 1.06, "rev-vdW-DF2": 0.54, "RPBE": 0.37}, {"member": "monolayer 1T-PtS₂", "note": "A trap lies on the path, out of which the atom has to climb about 2.9 eV in r²SCAN+rVV10, more than the barrier from above.", "r²SCAN+rVV10": 1.54, "HSE06+rVV10": 1.84, "rev-vdW-DF2": 1.33, "RPBE": 1.05}, {"member": "monolayer 1T-SnS₂", "note": "A trap lies on the path, out of which the atom has to climb about 3.8 eV in r²SCAN+rVV10, more than the barrier from above. Another proposed path gave no reliable top, and could be lower. The finer k-mesh moved r²SCAN+rVV10's binding energy from 6.22 to 5.90 eV, so it probably depends on the cell's size too. On that mesh the guest leaves a band partly filled, which at this coverage costs an energy that a lone atom wouldn't pay.", "r²SCAN+rVV10": 2.19, "HSE06+rVV10": 2.05, "rev-vdW-DF2": 1.8, "RPBE": 1.69}, {"member": "monolayer 1T-TiS₂", "r²SCAN+rVV10": 3.38, "HSE06+rVV10": 3.01, "rev-vdW-DF2": 3.17, "RPBE": 2.96}, {"member": "monolayer GaS", "note": "A trap lies on the path, out of which the atom has to climb about 2.6 eV in r²SCAN+rVV10, more than the barrier from above. In r²SCAN+rVV10 the cell's moment is 1 μB at the upper landing and 3 at the top, so the barrier assumes that the spin changes freely on the way.", "r²SCAN+rVV10": 0.55, "HSE06+rVV10": 0.6, "rev-vdW-DF2": 0.47, "RPBE": 0.51}, {"member": "monolayer InSe", "note": "A trap lies on the path, out of which the atom has to climb about 1.7 eV in r²SCAN+rVV10, more than the barrier from above.", "r²SCAN+rVV10": 1.43, "HSE06+rVV10": 1.31, "rev-vdW-DF2": 1.17, "RPBE": 1.82}, {"member": "monolayer h-BN", "r²SCAN+rVV10": 6.1, "HSE06+rVV10": 6.37, "rev-vdW-DF2": 5.86, "RPBE": 5.42}], "agreement": {"margin": 0.1, "all methods": {"on_each_member's_sign": {"agree": 16, "disagree": 0}, "on_each_pair's_order": {"agree": 103, "disagree": 13, "too_close_to_tell": 4}}, "rev-vdW-DF2 against r²SCAN+rVV10": {"on_each_member's_sign": {"agree": 16, "disagree": 0}, "on_each_pair's_order": {"agree": 114, "disagree": 0, "too_close_to_tell": 6}, "mean_difference": -0.155, "mean_absolute_difference_as_percent_of_the_mean_size": 6.8, "mean_absolute_difference_in_changes_between_members_as_percent_of_their_mean_size": 8.9}, "RPBE against r²SCAN+rVV10": {"on_each_member's_sign": {"agree": 16, "disagree": 0}, "on_each_pair's_order": {"agree": 109, "disagree": 7, "too_close_to_tell": 4}, "mean_difference": -0.174, "mean_absolute_difference_as_percent_of_the_mean_size": 13.2, "mean_absolute_difference_in_changes_between_members_as_percent_of_their_mean_size": 19.6}, "HSE06+rVV10 against r²SCAN+rVV10": {"on_each_member's_sign": {"agree": 14, "disagree": 0}, "on_each_pair's_order": {"agree": 84, "disagree": 4}, "mean_difference": -0.151, "mean_absolute_difference_as_percent_of_the_mean_size": 11.1, "mean_absolute_difference_in_changes_between_members_as_percent_of_their_mean_size": 17.2}}}, {"quantity": "the atom's binding energy in the deepest minimum that was found at the opening with the sheet's atoms in their places, from the free atom (positive where it binds), in eV", "methods_and_checks": ["Plane-wave PAW DFT in our DFT code, on a neutral, free-standing sheet. r²SCAN+rVV10 (in TaS₂ and NbS₂, rev-vdW-DF2) relaxed the minima and paths, which the learned potential PET-MAD-S 1.6 proposed, and the other functionals are single points at its structures. The barriers are unchecked, as we found no measured one for a metal's passage through a known opening. Against related measurements, mostly on supported sheets or bulk crystals, r²SCAN+rVV10 missed two of our marks. Taking a top under the free atom's energy plus 0.3 eV as passable, it gave 4 of 5 reported outcomes (3 of them inferred with DFT's help), but not the only one that was blocked, Au at bilayer silica. For K on graphene it gave a binding 46% (0.46 eV) stronger, and a height just over 7% lower, than those on graphite, against marks of 25% and 7%. It met our marks on 6 bond lengths in graphene's holes (1.2% off on average; 4 are EXAFS fits of N-doped carbon powders) and on adatoms' sites and magnetism (5 of 6 right, but not Co's site). The search can miss a lower path or minimum. A second one, with other random starts and twice the effort, moved 5 of 58 random cases' barriers by over 0.1 eV: one down by 0.4 eV (53%), and four up by 8 to 14%. Another learned potential led DFT to a barrier over 0.1 eV lower in 2 of 27 (by 4 to 5%), and to such a deeper minimum in 1 of 28 (by 7% of its binding). Cells about twice as large moved 10 barriers by 0.05 eV on average (1.5% of their mean, but 45% of the smallest), and their binding energies by up to 7%, though the cases that depend most on the k-mesh weren't among them. In 4 cases VASP, on the same structures, differed by up to 0.02 eV in the barrier (at most 8%) and up to 0.13 eV in the binding energy (29% of that one)."], "members": [{"member": "graphene", "r²SCAN+rVV10": 1.75, "HSE06+rVV10": 1.69, "rev-vdW-DF2": 1.7, "RPBE": 0.95}, {"member": "hexagonal bilayer SiO₂", "note": "The highest band stopped early, with forces of up to 0.17 eV/Å, though its top had settled.", "r²SCAN+rVV10": 1.47, "HSE06+rVV10": 1.31, "rev-vdW-DF2": 1.6, "RPBE": 0.84}, {"member": "monolayer 1H-MoSe₂", "r²SCAN+rVV10": 2.16, "HSE06+rVV10": 2.08, "rev-vdW-DF2": 2.04, "RPBE": 1.4}, {"member": "monolayer 1H-MoS₂", "r²SCAN+rVV10": 2.64, "HSE06+rVV10": 2.59, "rev-vdW-DF2": 2.53, "RPBE": 1.79}, {"member": "monolayer 1H-MoTe₂", "note": "In its deepest minimum the guest has taken the site of one Mo, which it has pushed 2.0 Å away. That minimum still counts, as that atom keeps at least half of its bonds.", "r²SCAN+rVV10": 3.28, "HSE06+rVV10": 3.94, "rev-vdW-DF2": 3.03, "RPBE": 2.2}, {"member": "monolayer 1H-NbS₂", "rev-vdW-DF2": 7.2, "r²SCAN+rVV10": 7.02, "RPBE": 6.4}, {"member": "monolayer 1H-TaS₂", "rev-vdW-DF2": 6.66, "r²SCAN+rVV10": 6.52, "RPBE": 5.87}, {"member": "monolayer 1H-WS₂", "r²SCAN+rVV10": 1.98, "HSE06+rVV10": 1.84, "rev-vdW-DF2": 1.93, "RPBE": 1.23}, {"member": "monolayer 1T-HfSe₂", "note": "The finer k-mesh moved r²SCAN+rVV10's binding energy from 4.84 to 4.18 eV, so it probably depends on the cell's size too. On that mesh the guest leaves a band partly filled, which at this coverage costs an energy that a lone atom wouldn't pay. The finer k-mesh moved r²SCAN+rVV10's barrier from 2.59 to 2.87 eV, so it probably depends on the cell's size too. On that mesh the guest leaves a band partly filled, which at this coverage costs an energy that a lone atom wouldn't pay.", "r²SCAN+rVV10": 4.18, "HSE06+rVV10": 4.14, "rev-vdW-DF2": 4.35, "RPBE": 3.74}, {"member": "monolayer 1T-PtSe₂", "note": "In its deepest minimum the guest has taken the site of one Pt, which it has pushed 1.8 Å away. That minimum still counts, as that atom keeps at least half of its bonds. The finer k-mesh moved r²SCAN+rVV10's barrier from 0.68 to 0.85 eV, so it probably depends on the cell's size too.", "r²SCAN+rVV10": 6.07, "HSE06+rVV10": 6.05, "rev-vdW-DF2": 5.83, "RPBE": 5.26}, {"member": "monolayer 1T-PtS₂", "note": "In its deepest minimum the guest has taken the site of one Pt, which it has pushed 1.7 Å away. That minimum still counts, as that atom keeps at least half of its bonds.", "r²SCAN+rVV10": 6.27, "HSE06+rVV10": 6.25, "rev-vdW-DF2": 6.01, "RPBE": 5.38}, {"member": "monolayer 1T-SnS₂", "note": "In r²SCAN+rVV10 a minimum with an atom of the sheet out of its place lies 1.82 eV deeper. Another proposed path gave no reliable top, and could be lower. The finer k-mesh moved r²SCAN+rVV10's binding energy from 6.22 to 5.90 eV, so it probably depends on the cell's size too. On that mesh the guest leaves a band partly filled, which at this coverage costs an energy that a lone atom wouldn't pay.", "r²SCAN+rVV10": 5.9, "HSE06+rVV10": 5.85, "rev-vdW-DF2": 6.02, "RPBE": 5.23}, {"member": "monolayer 1T-TiS₂", "r²SCAN+rVV10": 6.55, "HSE06+rVV10": 6.18, "rev-vdW-DF2": 6.41, "RPBE": 5.81}, {"member": "monolayer GaS", "note": "In r²SCAN+rVV10 a minimum with an atom of the sheet out of its place lies 0.96 eV deeper.", "r²SCAN+rVV10": 2.76, "HSE06+rVV10": 2.78, "rev-vdW-DF2": 2.82, "RPBE": 2.22}, {"member": "monolayer InSe", "note": "In r²SCAN+rVV10 a minimum with an atom of the sheet out of its place lies 1.18 eV deeper.", "r²SCAN+rVV10": 3.5, "HSE06+rVV10": 3.47, "rev-vdW-DF2": 3.54, "RPBE": 3.03}, {"member": "monolayer h-BN", "r²SCAN+rVV10": 0.61, "HSE06+rVV10": 0.53, "rev-vdW-DF2": 0.57, "RPBE": -0.05}], "agreement": {"margin": 0.1, "all methods": {"on_each_member's_sign": {"agree": 15, "disagree": 0}, "on_each_pair's_order": {"agree": 113, "disagree": 2, "too_close_to_tell": 5}}, "rev-vdW-DF2 against r²SCAN+rVV10": {"on_each_member's_sign": {"agree": 16, "disagree": 0}, "on_each_pair's_order": {"agree": 116}, "mean_difference": -0.0262, "mean_absolute_difference_as_percent_of_the_mean_size": 3.4, "mean_absolute_difference_in_changes_between_members_as_percent_of_their_mean_size": 7.1}, "RPBE against r²SCAN+rVV10": {"on_each_member's_sign": {"agree": 15, "disagree": 0}, "on_each_pair's_order": {"agree": 117, "disagree": 0}, "mean_difference": -0.71, "mean_absolute_difference_as_percent_of_the_mean_size": 18.1, "mean_absolute_difference_in_changes_between_members_as_percent_of_their_mean_size": 7.4}, "HSE06+rVV10 against r²SCAN+rVV10": {"on_each_member's_sign": {"agree": 14, "disagree": 0}, "on_each_pair's_order": {"agree": 89}, "mean_difference": -0.03, "mean_absolute_difference_as_percent_of_the_mean_size": 3.6, "mean_absolute_difference_in_changes_between_members_as_percent_of_their_mean_size": 8.2}}}]}